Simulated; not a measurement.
{"formula": "Nb2RuPdSn2", "space_group": "I-42d", "property": "Raman spectrum", "method": {"name": "harmonic modes at Γ, from force constants, Born charges and Raman tensors by perturbation theory in r²SCAN, with Placzek's formula for a powder's areas at 532 nm and 300 K, off resonance", "program": "The DFT code, with our own scripts for the modes, their symmetries and their areas", "known_error": "In our tests on 40 insulators, half of 110 measured Raman lines were met within 1.4%, and nine in ten within 7%; the line of largest area was the one that is measured strongest in 8 of 10 crystals (whose spectra we took from memory), and no efficiency was set against a measured one."}, "notes": ["Strongest means of largest area. Widths aren't calculated, and a narrow line may stand taller.", "Stability away from Γ wasn't calculated.", "The values leave out spin–orbit coupling.", "The remaining notes are on the crystal's structure and ground state.", "In an intermetallic compound, boride, carbide or silicide of a transition metal, the gap in r²SCAN can be too wide as well as too narrow."], "caution": "Some of these results are doubtful; see the notes after them.", "values": {"lines_allowed_by_symmetry": 20, "strongest_line_cm-1": 183, "strongest_line_percent_of_area": 29, "strongest_line_efficiency_1e-9_per_cm_per_sr": 9700, "total_efficiency_1e-9_per_cm_per_sr": 33000, "lines": [{"frequency_cm-1": 100, "symmetry": "B2", "area_percent_of_strongest": 9, "kinetic_energy_and_motion": "Sn 62%, Ru 15%"}, {"frequency_cm-1": 102, "symmetry": "E", "area_percent_of_strongest": "<1", "kinetic_energy_and_motion": "Sn 60%, Pd 19%"}, {"frequency_cm-1": 105, "symmetry": "B1", "area_percent_of_strongest": 3, "kinetic_energy_and_motion": "Sn 64%, Pd 17%"}, {"frequency_cm-1": 125, "symmetry": "A1", "area_percent_of_strongest": 1, "kinetic_energy_and_motion": "Sn 69%, Nb 31%"}, {"frequency_cm-1": 126, "symmetry": "E", "area_percent_of_strongest": 4, "kinetic_energy_and_motion": "Sn 68%, Pd 17%"}, {"frequency_cm-1": 159, "symmetry": "B1", "area_percent_of_strongest": "<1", "kinetic_energy_and_motion": "Nb 55%, Pd 35%"}, {"frequency_cm-1": 159, "symmetry": "B2", "area_percent_of_strongest": 5, "kinetic_energy_and_motion": "Nb 60%, Pd 27%"}, {"frequency_cm-1": 165, "symmetry": "E", "area_percent_of_strongest": "<1", "kinetic_energy_and_motion": "Pd 46%, Nb 46%"}, {"frequency_cm-1": 180, "symmetry": "E", "area_percent_of_strongest": 66, "kinetic_energy_and_motion": "Nb 88%"}, {"frequency_cm-1": 183, "symmetry": "E", "area_percent_of_strongest": 100, "kinetic_energy_and_motion": "Nb 47%, Sn 34%, Ru 15%"}, {"frequency_cm-1": 183, "symmetry": "B2", "area_percent_of_strongest": 60, "kinetic_energy_and_motion": "Sn 50%, Nb 48%"}, {"frequency_cm-1": 188, "symmetry": "E", "area_percent_of_strongest": 6, "kinetic_energy_and_motion": "Ru 37%, Pd 35%"}, {"frequency_cm-1": 213, "symmetry": "E", "area_percent_of_strongest": 18, "kinetic_energy_and_motion": "Pd 42%, Sn 24%, Nb 17%"}, {"frequency_cm-1": 216, "symmetry": "B2", "area_percent_of_strongest": 8, "kinetic_energy_and_motion": "Ru 52%, Nb 19%"}, {"frequency_cm-1": 216, "symmetry": "B1", "area_percent_of_strongest": "<1", "kinetic_energy_and_motion": "Pd 45%, Ru 36%"}, {"frequency_cm-1": 220, "symmetry": "E", "area_percent_of_strongest": 6, "kinetic_energy_and_motion": "Sn 35%, Nb 32%, Ru 17%"}, {"frequency_cm-1": 228, "symmetry": "A1", "area_percent_of_strongest": 22, "kinetic_energy_and_motion": "Nb 69%, Sn 31%"}, {"frequency_cm-1": 228, "symmetry": "B2", "area_percent_of_strongest": 1, "kinetic_energy_and_motion": "Nb 35%, Sn 34%, Pd 25%"}, {"frequency_cm-1": 231, "symmetry": "B1", "area_percent_of_strongest": 4, "kinetic_energy_and_motion": "Ru 47%, Sn 28%, Nb 23%"}, {"frequency_cm-1": 232, "symmetry": "E", "area_percent_of_strongest": 26, "kinetic_energy_and_motion": "Ru 66%, Sn 16%, Nb 16%"}], "optical_modes_by_where_symmetry_allows_them": {"Raman": "2A1 + 4B1", "Raman and infrared": "5B2 + 9E", "neither Raman nor infrared": "4A2"}, "mean_electronic_permittivity": 23.98}, "structure": {"cell": {"a": 6.203, "c": 12.373}, "sites": [["Nb", "8d", 0.2377, 0.25, 0.125], ["Ru", "4a", 0, 0, 0], ["Pd", "4b", 0, 0, 0.5], ["Sn", "8d", 0.7477, 0.25, 0.125]], "relaxed_in": "r²SCAN", "starting_structure": "a calculated one from the Open Quantum Materials Database"}, "ground_state": {"method": "r²SCAN", "program": "dft", "energy_above_hull_meV_per_atom": 2, "magnetic_order": "none"}, "notes_on_the_results": {"notes": ["The line at 180 cm⁻¹ is 66% as strong as the strongest, so the calculation's error could make them change places.", "A spectrum might not resolve the strongest and the line at 182.9 cm⁻¹. As one line, they would have an efficiency of 15544 × 10⁻⁹ per cm and steradian, but only vibrations that symmetry makes equal count as one line here.", "With a least direct gap of only 0.81 eV in r²SCAN, the Raman strengths are rough, and in our test a gap of 1.2 eV gave ZnO the wrong strongest line. They grow fast as a gap narrows, so any error in the gap shows in them, and a laser of 2.33 eV that is near the real gap, or above it, gives other strengths, by resonance.", "Polar modes are given at their transverse frequencies, with only the Raman area that is scattered within about 15 cm⁻¹ of those. Their longitudinal and oblique waves scatter at other frequencies, up to 265 cm⁻¹, and are left out of the lines, the total and the shares."]}, "run_times": {"this_property": ["r²SCAN DFPT Γ-point phonons, permittivity and Born charges with their ground state (12 atoms, 5×5×5 k-mesh, 7×7×7 k-mesh for the density and further k-points of its own for the field's response): 2.4 min on 16 vCPUs (Intel Xeon).", "r²SCAN DFPT Raman tensors and χ⁽²⁾ with their ground state (12 atoms, 4×4×4 k-mesh, 9×9×9 k-mesh for the density and further k-points of its own for the field's response): 9.5 min on 16 vCPUs (Intel Xeon).", "Together these used 3.2 vCPU-hours."]}}